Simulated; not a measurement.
{"formula": "Cd3P2", "space_group": "P4_2/nmc", "property": "relaxed structure and ground state", "method": {"name": "BLYP", "program": "dft", "in_general": "The crystal is relaxed with density functional theory in a plane-wave PAW code, using BLYP, a GGA functional, with spin. DFT starts from a learned potential's guess (PET-MAD or PET-OMat) where that lies near the starting structure, and from the starting structure too where the guess goes far. A few collinear magnetic orders are tried wherever a moment survives, and the relaxation keeps the starting symmetry unless such an order lowers it. All this is at 0 K, for perfectly ordered crystals, without zero-point energy, spin–orbit coupling, a Hubbard U or long-range dispersion forces.", "caveats": ["This is the tetragonal Cd₃P₂, of the Zn₃P₂ type. It has also been described as cubic."]}, "structure": {"origin_choice": 2, "cell": {"a": 9.074, "c": 12.841}, "sites": [["Cd", "8g", 0.25, 0.045, 0.1394], ["Cd", "8g", 0.25, 0.5052, 0.4096], ["Cd", "8g", 0.25, 0.541, 0.8484], ["P", "4c", 0.75, 0.25, 0.0101], ["P", "4d", 0.25, 0.25, 0.4975], ["P", "8f", 0.0075, 0.9925, 0.25]], "relaxed_in": "BLYP", "starting_structure": "a calculated one from the Materials Project", "before_relaxation": {"space_group": "P4_2/nmc", "origin_choice": 2, "cell": {"a": 8.803, "c": 12.35}, "sites": [["Cd", "8g", 0.25, 0.0389, 0.1323], ["Cd", "8g", 0.25, 0.5069, 0.4002], ["Cd", "8g", 0.25, 0.5353, 0.8505], ["P", "4c", 0.75, 0.25, 0.0078], ["P", "4d", 0.25, 0.25, 0.4909], ["P", "8f", 0.0075, 0.9925, 0.25]]}}, "values": {"volume_Å3_per_atom": 26.43, "density_g_per_cm3": 5.02, "formation_energy_eV_per_atom": -0.118, "band_gap_eV": 0.0, "magnetic_order": "none"}, "notes_on_the_results": {"notes": ["Relaxed Cd₃P₂: space group P4_2/nmc, 40 atoms in the primitive cell, 26.43 Å³ per atom, 5.02 g/cm³", "Neighbours: Cd1 has 4 P (1 at 2.60, 2 at 2.66 and 1 at 3.29 Å) [CdP₄ tetrahedron, uneven bonds, angles 100 to 120°]. Cd2 has 4 P (1 at 2.57, 1 at 2.58 and 2 at 3.01 Å, the nearest two 124° apart) [CdP₄ tetrahedron, uneven bonds, angles 94 to 124°]. Cd3 has 4 P (1 at 2.63, 2 at 2.69 and 1 at 3.26 Å) [CdP₄ tetrahedron, uneven bonds, angles 98 to 120°]. P1 has 6 Cd (2 at 2.57, 2 at 2.63 and 2 at 3.29 Å). P2 has 6 Cd (2 at 2.58, 2 at 2.60 and 2 at 3.26 Å). P3 has 6 Cd (2 at 2.66, 2 at 2.69 and 2 at 3.01 Å). The shortest Cd–Cd distance is 3.50 Å.", "Formation energy: −0.118 eV per atom, from hcp Cd (space group P6_3/mmc) and black P (space group Cmce; measured enthalpies usually start from red P or else from white P, which lies higher).", "Magnetism: no moments. No lower state came from starting with parallel spins.", "Band gap (BLYP): none, or under 0.05 eV, as the valence and conduction bands touch or nearly do. They are at most 0.01 eV apart, and the search goes no further. The density of states at the Fermi level, averaged over about 0.1 eV, is under 0.02 per eV per atom."]}, "run_times": {"this_calculation": ["The learned potential PET-MAD, first guess at the structure, which DFT may not use (40 atoms): 13 s on 4 vCPUs (AMD EPYC).", "BLYP single point, 2 runs (40 atoms): 19 s (36 k-points, light settings) and 36 s (18 k-points, spin-polarised) on 4 vCPUs (AMD EPYC).", "BLYP single point, 2 runs (40 atoms, 36 k-points, spin-polarised, light settings): 16 to 18 s each on 16 vCPUs (Intel Xeon).", "BLYP relaxation, 3 runs (40 atoms): from 19 s (36 k-points, 3 steps) to 31 s (36 k-points, 6 steps) on 16 vCPUs, summing to 74 s.", "BLYP single point with band energies, 3 runs (40 atoms, 75 k-points): from 18 s (bands at 7 k-points) to 34 s (bands at 43 k-points) on 16 vCPUs, summing to 85 s.", "Together these used 56 vCPU-minutes."]}}